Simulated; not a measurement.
{"formula": "FeV2O6", "space_group": "C2/m", "property": "Bader charges", "method": {"name": "r²SCAN+U (U = 2.5 eV on Fe and 1 eV on V), with Bader's analysis of the density", "program": "our DFT code", "known_error": "In our tests on over 100 crystals, our DFT code's and VASP's mean charges of an element differed by 0.01 e in the median, and by about 0.3 e at most, in perchlorates, where our DFT code's match a calculation with all the electrons."}, "notes": ["Sites are numbered by element in the order of the structure's list, and are given only where an element's atoms differ by 0.05 e or more.", "A Bader charge is not an oxidation state: in a salt it's usually smaller, and in an alloy it also counts how the atoms share the space.", "Our own script averages the atoms' charges, and gives any maximum of the density on a bond between two like atoms of a non-metal or metalloid to those atoms.", "The remaining notes are on the crystal's structure and ground state.", "In our tests on oxides, the gap in r²SCAN with a U missed measured ones by 0.5 eV on average, and was about as often too wide as too narrow.", "r²SCAN+U can choose the wrong magnetic order, or give one to a crystal that really has none."], "caution": "The crystal's structure or ground state is in some doubt; see the notes after the results.", "values": {"mean_charges_e": {"Fe": 1.57, "V": 2.34, "O": -1.04}, "charges_of_unlike_sites_e": {"O1": -1.01, "O2": -1.12, "O3": -1.0}, "mean_basin_volumes_Å3": {"Fe": 9.7, "V": 6.7, "O": 13.1}}, "structure": {"cell": {"a": 9.301, "b": 3.493, "c": 6.697, "beta": 110.47}, "sites": [["Fe", "2a", 0, 0, 0], ["V", "4i", 0.1972, 0, 0.6591], ["O", "4i", 0.0396, 0, 0.7254], ["O", "4i", 0.305, 0, 0.4328], ["O", "4i", 0.3466, 0, 0.886]], "relaxed_in": "r²SCAN+U (U = 2.5 eV on Fe and 1 eV on V)", "starting_structure": "a calculated one from the Open Quantum Materials Database"}, "ground_state": {"method": "r²SCAN+U", "program": "our DFT code", "energy_above_hull_meV_per_atom": 13, "magnetic_order": "antiferromagnetic", "kind_of_order_is_decided_in_this_method": false}, "notes_on_the_results": {"notes": ["The remaining notes are on the crystal's structure and ground state.", "The magnetic order is undecided, since the lowest states are too close to rank with confidence."]}, "run_times": {"this_property": ["Our DFT code, r²SCAN+U single point with Bader charges (18 atoms, 242 k-points, spin-polarised): 67 s on 16 vCPUs (Intel Xeon)."]}}